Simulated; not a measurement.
{"material": "amorphous P₁₂Te₈₈", "family": "selector and phase-change alloys", "design": {"base": "Te", "second": "P", "second_percent": 12, "third": null, "third_percent": 0, "fourth": null, "fourth_percent": 0}, "nominal_atomic_percent": {"P": 12.0, "Te": 88.0}, "method": "One cell of this glass, which learned potentials quenched from the melt and DFT then relaxed. One cell's values scatter about the glass's. The melts were cooled under a load, which was chosen to bring six trial glasses near their measured densities. So fast a quench leaves more disorder than a real glass has, and the composition may really crystallise or unmix. VASP then calculated the cells in r²SCAN+rVV10 at one k-point, without spin. A cell counts as relaxed if no force is over 0.15 eV/Å. A learned potential proposes how the ions follow a strain or a field, and directions in which it slides are pinned. That can leave one cell's modulus a fifth too high. The moduli are Voigt's averages, an upper bound. Neighbours are counted within 0.4 Å of the sum of their covalent radii but not across four-membered rings, and their means are over the atoms. The mean bond length averages each kind of bond's median. The formation energy is from the elements' crystals and molecules, whose runs had their own cutoff and k-meshes, with no correction. The electrons' responses are plain r²SCAN's. The spectrum is of independent electrons on a finer mesh, with the empty bands raised by HSE06's shift. Tauc's line is fitted where α is 100,000 to 400,000 per cm. The index is at 1550 nm, from that spectrum alone. The index leaves out the defects' absorption, below the Tauc gap or under 0.25 eV in r²SCAN. A nearly gapless cell's index can be a fifth from the others'.", "check_against_measurements": {"summary": "Against measurements on chalcogenide films and glasses, this method's mean error, and its root-mean-square error in a change, were: density 3% low and 4% (32 cases, and 1 with no value); Young's modulus 14% low and 20% (32 cases); index 7% high and 11% (18 cases); dielectric constant κ 4% high and 24% (8 cases, and 2 with no value); Tauc gap 22% low and 29% (27 cases). Over amorphous materials of all sorts, they were 1% high and 2% for 50 bond lengths, and 1% high and 13% for 53 coordination numbers. Between like materials the Tauc gap did no better than predicting no change. There were too few cases to judge dielectric constant κ. No formation energy or thermal conductivity was compared.", "properties": {"density": {"bar": "met", "least_change_taken_as_resolved": "10%"}, "Young's modulus": {"bar": "missed, with an error in a change of 20%, against a bar of 13% and 44% for predicting no change", "least_change_taken_as_resolved": "22%"}, "refractive index": {"bar": "missed, with an error in a change of 11%, against a bar of 3.5% and 22% for predicting no change", "least_change_taken_as_resolved": "13%"}, "mean bond length": {"bar": "missed, with an error in a change of 2.7% among films, against a bar of 2% and 22% for predicting no change", "least_change_taken_as_resolved": "4%"}, "mean coordination number": {"bar": "missed, with an error in a change of 13% (15% among films), against a bar of 10% and 69% for predicting no change", "least_change_taken_as_resolved": "17%"}}, "failed": {"Tauc gap, between like materials": "an error in a change of 29%, against a bar of 9% and 24% for predicting no change"}}, "atoms_in_the_cell": {"P": 12, "Te": 88}, "density_g_per_cm3": 5.608, "youngs_modulus_gpa": 24.459, "mean_coordination": 2.4, "mean_bond_length_angstrom": 2.779, "formation_energy_ev_per_atom": 0.14, "bulk_modulus_gpa": 20.948, "shear_modulus_gpa": 9.368, "failures": [], "structure_from_the_learned_potential": {"cubic_cell_side_angstrom": 14.922, "positions_angstrom": {"P": [[12.683, 1.243, 9.052], [4.556, 2.459, 0.42], [12.696, 14.394, 7.677], [1.879, 5.938, 14.395], [1.458, 4.284, 0.972], [3.172, 5.189, 2.065], [5.186, 6.04, 14.853], [3.654, 2.902, 13.348], [3.676, 5.097, 13.392], [3.379, 7.073, 0.811], [5.113, 4.344, 1.434], [2.334, 2.404, 0.146]], "Te": [[13.862, 5.48, 12.494], [0.839, 12.337, 3.925], [0.929, 14.854, 8.39], [9.875, 3.092, 5.192], [14.627, 4.17, 3.967], [4.557, 14.194, 2.468], [9.234, 10.603, 10.504], [8.85, 2.105, 1.607], [9.203, 12.421, 7.772], [11.978, 13.798, 3.779], [2.516, 8.026, 4.873], [2.096, 13.599, 1.187], [6.759, 6.86, 12.0], [0.368, 7.637, 2.168], [2.789, 9.618, 10.361], [10.43, 11.461, 14.407], [14.058, 6.776, 8.065], [10.224, 1.914, 9.316], [10.136, 0.254, 13.051], [6.553, 11.365, 0.641], [5.239, 10.298, 11.756], [5.597, 8.777, 4.67], [5.754, 10.165, 7.203], [8.238, 5.046, 4.035], [6.024, 2.562, 4.964], [14.805, 1.541, 12.727], [12.884, 7.301, 0.698], [13.065, 14.677, 11.107], [2.394, 14.0, 11.724], [9.533, 5.034, 0.054], [2.751, 1.871, 9.237], [6.169, 5.937, 6.811], [6.927, 1.083, 7.53], [12.395, 0.974, 1.88], [0.673, 3.737, 10.767], [11.481, 6.136, 11.037], [7.673, 1.003, 14.154], [5.154, 12.742, 9.397], [11.87, 12.601, 9.245], [12.142, 9.54, 3.271], [5.873, 0.625, 11.578], [3.076, 11.586, 5.594], [7.871, 11.741, 12.655], [12.883, 11.575, 1.107], [4.706, 14.269, 7.062], [4.105, 6.245, 11.193], [6.421, 7.37, 2.109], [0.499, 0.35, 5.588], [1.639, 5.952, 8.977], [7.715, 14.143, 9.785], [14.586, 7.255, 4.945], [14.147, 9.439, 13.785], [4.688, 7.724, 8.369], [11.721, 10.105, 12.116], [2.189, 11.935, 8.971], [11.413, 4.78, 6.757], [4.149, 9.703, 14.249], [13.103, 2.984, 14.434], [8.255, 5.026, 8.386], [14.036, 13.531, 14.242], [0.05, 1.531, 2.768], [11.718, 4.923, 1.893], [3.954, 14.065, 14.01], [3.53, 5.436, 4.511], [12.06, 10.949, 5.665], [8.162, 9.022, 0.823], [7.238, 12.518, 5.596], [13.775, 3.397, 6.516], [7.179, 4.23, 12.799], [8.802, 12.892, 1.76], [14.088, 9.414, 9.075], [10.243, 7.211, 13.348], [3.157, 1.449, 4.928], [14.63, 10.804, 6.712], [8.854, 8.568, 5.85], [10.765, 14.824, 6.115], [10.836, 8.609, 7.806], [0.685, 11.927, 12.55], [7.587, 0.624, 3.576], [4.888, 11.413, 3.385], [6.722, 2.979, 10.23], [1.556, 10.77, 1.624], [10.186, 7.061, 3.811], [0.405, 7.82, 11.787], [10.806, 2.698, 11.919], [2.649, 3.439, 6.911], [9.02, 11.017, 4.009], [8.796, 7.544, 9.599]]}}, "structure_relaxed_by_dft": {"cubic_cell_side_angstrom": 15.088, "positions_angstrom": {"P": [[12.787, 1.241, 9.197], [4.517, 2.588, 0.388], [12.891, 14.493, 7.945], [1.972, 6.218, 14.668], [1.592, 4.583, 1.099], [3.375, 5.363, 2.147], [5.286, 6.188, 14.988], [3.584, 3.123, 13.524], [3.704, 5.326, 13.631], [3.586, 7.286, 0.895], [5.214, 4.455, 1.4], [2.285, 2.653, 0.176]], "Te": [[14.077, 5.422, 12.608], [0.719, 12.807, 4.267], [0.902, 14.97, 8.606], [9.987, 3.12, 5.118], [14.808, 4.284, 4.065], [4.285, 14.462, 2.472], [9.645, 10.573, 10.737], [8.893, 2.189, 1.602], [9.212, 12.548, 7.84], [12.428, 13.801, 3.794], [2.708, 8.217, 4.936], [1.737, 13.838, 1.248], [6.75, 6.912, 12.005], [0.514, 7.892, 2.194], [2.739, 9.54, 10.393], [10.655, 11.531, 14.656], [14.168, 6.809, 8.01], [10.325, 1.9, 9.422], [10.138, 0.321, 13.22], [6.457, 11.402, 0.534], [5.255, 10.268, 11.806], [5.638, 9.122, 4.733], [6.075, 10.178, 7.509], [8.302, 5.087, 4.07], [6.153, 2.545, 5.094], [14.969, 1.49, 12.804], [13.244, 7.362, 0.566], [13.111, 14.948, 11.308], [2.517, 13.94, 11.726], [9.751, 5.128, 0.035], [2.83, 1.827, 9.333], [6.304, 5.967, 6.883], [6.974, 1.025, 7.778], [12.87, 0.824, 1.777], [0.62, 3.753, 10.905], [11.668, 6.162, 11.088], [7.683, 1.013, 14.377], [5.223, 12.753, 9.417], [11.743, 12.742, 9.392], [12.246, 9.583, 3.288], [5.863, 0.503, 11.78], [3.091, 11.934, 5.715], [7.941, 11.593, 12.658], [13.098, 11.547, 1.12], [4.753, 14.354, 7.112], [4.116, 6.357, 11.336], [6.394, 7.52, 2.37], [0.544, 0.424, 5.793], [1.514, 5.996, 9.106], [7.772, 14.183, 9.881], [14.861, 7.42, 4.87], [14.634, 9.389, 13.972], [4.768, 7.742, 8.413], [12.041, 10.184, 12.401], [2.182, 11.916, 9.028], [11.492, 4.868, 6.661], [4.126, 9.745, 14.309], [13.49, 2.99, 14.774], [8.31, 4.949, 8.496], [14.314, 13.462, 14.258], [0.186, 1.657, 2.942], [11.959, 4.878, 1.778], [3.655, 14.249, 14.282], [3.589, 5.597, 4.628], [12.073, 10.949, 5.704], [8.068, 9.138, 0.892], [7.347, 12.837, 5.557], [13.887, 3.557, 6.62], [7.199, 4.309, 12.917], [8.749, 13.036, 1.608], [14.089, 9.402, 9.148], [10.676, 7.266, 13.467], [3.322, 1.512, 5.078], [14.638, 10.904, 6.884], [8.897, 8.677, 5.845], [11.311, 15.017, 6.077], [11.027, 8.768, 7.66], [0.576, 11.999, 12.294], [7.607, 0.645, 3.559], [4.799, 11.852, 3.401], [6.609, 2.911, 10.449], [1.224, 10.927, 2.013], [10.178, 7.212, 3.794], [0.552, 7.734, 11.852], [10.685, 2.745, 12.007], [2.654, 3.446, 7.104], [8.948, 11.293, 3.85], [9.175, 7.411, 9.534]]}}, "run_times": ["melt and quench on a learned NEP in LAMMPS, and an anneal on PET-MAD-S 1.6, 6 runs (100 atoms): 662 to 1,241 s each on 4 vCPUs (AMD EPYC, Intel Xeon).", "r²SCAN+rVV10 relaxation in VASP, 6 runs (100 atoms): 505 to 3,988 s each on 16 vCPUs (AMD EPYC, Intel Xeon).", "a step, with no result, 4 runs: 94 to 13,613 s each on 16 vCPUs (AMD EPYC, Intel Xeon).", "r²SCAN+rVV10 elastic constants in VASP, 6 runs (100 atoms): 1,492 to 2,613 s each on 16 vCPUs (AMD EPYC, Intel Xeon).", "HSE06 levels in VASP, 4 runs (100 atoms): 228 to 291 s each on 16 vCPUs (AMD EPYC).", "r²SCAN optical spectrum in VASP, 4 runs (100 atoms): 650 to 1,007 s each on 16 vCPUs (AMD EPYC, Intel Xeon)."]}